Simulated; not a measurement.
{"formula": "Ag3MoBr8", "space_group": "C222", "property": "relaxed structure and formation energy", "method": {"name": "r²SCAN+U+rVV10 (U = 2.7 eV on Mo)", "program": "dft", "known_error": "On oxides and halides with a U in our tests, it missed measured formation enthalpies by 0.03 eV per atom and volumes by 2% on average. Its competing phases and elements may have used any of our builds. Put on one zero, their energies agreed within 0.13 meV per atom in nine of ten, but about one magnetic run in fifty ended in another state."}, "notes": ["The hull is built from a list of measured and predicted phases of these elements, in the same method. Most of those were relaxed by a learned potential and then loosely by DFT, which in a few left the potential's cell as it was.", "The energies of the metals with a U, and of O₂, F₂ and Cl₂, each have a shift that is fitted to measured formation enthalpies.", "The states at the Fermi level are averaged over about 0.1 eV.", "A label such as Ag1 counts that element's sites, in the structure's order.", "The formation energy is relative to fcc Ag, Mo's fitted energy and solid Br₂.", "Our list of phases has no other structure of this formula, so none was compared.", "r²SCAN+U+rVV10 can choose the wrong magnetic order, or give one to a crystal that really has none."], "caution": "Some of these results are doubtful; see the notes after them.", "structure": {"cell": {"a": 7.571, "b": 11.091, "c": 7.897}, "sites": [["Ag", "2a", 0, 0, 0], ["Ag", "4k", 0.25, 0.25, 0.7529], ["Mo", "2d", 0, 0, 0.5], ["Br", "4g", 0, 0.2345, 0], ["Br", "4h", 0, 0.2363, 0.5], ["Br", "8l", 0.2479, -0.0016, 0.7306]], "relaxed_in": "r²SCAN+U+rVV10 (U = 2.7 eV on Mo)", "before_relaxation": {"source": "a calculated one from the Alexandria database", "space_group": "C222", "cell": {"a": 7.647, "b": 11.784, "c": 8.39}, "sites": [["Ag", "2a", 0, 0, 0], ["Ag", "4k", 0.25, 0.25, 0.7641], ["Mo", "2d", 0, 0, 0.5], ["Br", "4g", 0, 0.2194, 0], ["Br", "4h", 0, 0.2172, 0.5], ["Br", "8l", 0.2351, 0.006, 0.7126]]}}, "values": {"formation_energy_eV_per_atom": -0.509, "energy_above_hull_meV_per_atom": 22, "band_gap_eV": 0.0, "states_at_fermi_level_per_eV_per_atom": 0.58, "unenhanced_sommerfeld_coefficient_mJ_per_K2_per_mol_of_atoms": 1.37, "density_g_per_cm3": 5.3, "volume_Å3_per_atom": 27.63, "magnetic_order": "ferrimagnetic", "kind_of_order_is_decided_in_this_method": true, "net_moment_μB_per_formula_unit": 1.48, "dimensions_of_bonding": 3, "is_polar": false, "nearest_neighbours_Å": {"Ag–Br": 2.6, "Mo–Br": 2.62}, "neighbours": {"Ag1": "6 Br (2 at 2.60 and 4 at 2.84 Å) [AgBr₆ octahedron, angles 83 to 97°]", "Ag2": "6 Br (2 at 2.72, 2 at 2.76 and 2 at 2.80 Å) [AgBr₆ octahedron, angles 84 to 96°]", "Mo": "6 Br at 2.62 Å [MoBr₆ octahedron]", "Br1": "3 Ag (1 at 2.60 and 2 at 2.72 Å)", "Br2": "1 Mo at 2.62 Å and 2 Ag at 2.76 Å", "Br3": "1 Mo at 2.62 Å and 2 Ag at 2.80 and 2.84 Å"}, "shortest_distances_of_other_pairs_Å": {"Ag–Ag": 3.88, "Ag–Mo": 3.91}, "lowest_mixture_of_other_formulas": [{"formula": "Ag3Br4", "space_group": "C2/m", "share_of_atoms": 0.583, "formation_energy_eV_per_atom": -0.397, "structure_is_by_analogy": true}, {"formula": "MoBr3", "space_group": "R-3", "share_of_atoms": 0.333, "formation_energy_eV_per_atom": -0.895, "structure_is_by_analogy": true}, {"formula": "Br2", "share_of_atoms": 0.083}], "energy_above_that_mixture_meV_per_atom": 22}, "notes_on_the_results": {"notes": ["DFT reaches this structure both by itself and after a learned potential has taken the relaxation's first steps. No distortion of lower symmetry was looked for, except any that an order of spins or orbitals brings, so the crystal may be unstable against one.", "Through its 6 Br, Ag1 shares edges with 4 Ag and 2 Mo. Through its 6 Br, Ag2 shares edges with 2 Ag and 2 Mo, and corners with 4 Ag (Ag–Br–Ag 173 to 174°). Through its 6 Br, Mo shares edges with 6 Ag.", "Occupations of the d shells' natural orbitals, out of 1 for each spin, with U = 2.7 eV on Mo: Mo, majority 0.98 × 2, 0.95, 0.41, 0.40 and minority 0.31 × 2, 0.09 × 3.", "The electrons with a U may settle in several states, and this is the lowest that a search found in this cell.", "The crystal comes out as a metal with its U, which suits insulators: a U favours moments, and an order of charges or orbitals that would open a gap can be missed."]}, "run_times": {"relaxation_and_ground_state": ["The learned potential PET-MAD, first guess at the structure, which DFT may not use (12 atoms): 11 s on 4 vCPUs (Intel Xeon).", "r²SCAN+U+rVV10 single point, 19 runs (12 atoms): from 8 s (16 k-points, spin-polarised, light settings) to 25 s (36 k-points, spin-polarised) on 4 vCPUs, summing to 5.4 min.", "r²SCAN+U+rVV10 single point, 16 runs (spin-polarised): from 6 s (12 atoms, 96 k-points, light settings) to 1.7 min (24 atoms, 150 k-points) on 16 vCPUs, summing to 7.2 min.", "r²SCAN+U+rVV10 search for the lowest filling of the orbitals, 3 runs (12 atoms, 8 k-points, spin-polarised, light settings): 24 s each on 4 vCPUs, summing to 72 s.", "r²SCAN+U+rVV10 relaxation, 4 runs (12 atoms, spin-polarised): from 7 s (48 k-points, 2 steps) to 66 s (128 k-points, 10 steps) on 16 vCPUs, summing to 1.8 min.", "r²SCAN+U+rVV10 single point with band energies (12 atoms, 300 k-points, bands at 133 k-points, spin-polarised): 28 s on 16 vCPUs (AMD EPYC).", "Together these used 3.0 vCPU-hours."]}}